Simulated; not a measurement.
{"formula": "KBr", "space_group": "Fm-3m", "property": "phonon spectrum", "method": {"name": "harmonic phonons by finite displacements in r²SCAN+rVV10", "program": "The DFT code for the forces and phonopy 4.13 for the interpolation, with our own scripts for the force constants and sums", "known_error": "In our tests of r²SCAN on insulators without moments, the highest optical frequency at Γ, without any longitudinal shift, was typically 1.3% from the measured one (91 crystals) and the entropy at 298 K 1.2% (62), with nine in ten within about 6 and 4%, but one soft polar mode was 30% too low."}, "notes": ["The force constants are from frozen waves at 11 distinct wavevectors, on a superlattice that is at least 22 Å across.", "The LO–TO splitting is from Born charges and ε∞ found by perturbation theory with r²SCAN.", "The optical frequencies at Γ are without the shift of the longitudinal modes.", "The sums over the modes are given whether or not the crystal survives to each temperature, and leave out anharmonicity and thermal expansion.", "An instability between the calculated wavevectors could be missed, as could a weak one to a uniform strain.", "The Debye temperature is that of a Debye spectrum with the same mean frequency, and can lie far from the usual one, which rests on the sound waves.", "The dispersion's lines are in the reciprocal axes of the conventional cell, and run from Γ up to the wave that doubles the primitive cell. A point with * is interpolated, which is least sure for the lowest branches, and can make a real mode imaginary. At ζ = 0 the longitudinal modes have their shift for that direction.", "The remaining notes are on the crystal's structure and ground state.", "The gap of a halide in r²SCAN+rVV10 is typically 25 to 35% too narrow, by our tests."], "caution": "The crystal's structure or ground state is in some doubt; see the notes after the results.", "values": {"has_imaginary_modes": false, "highest_frequency_cm-1": 169, "optical_frequencies_at_gamma_cm-1": [125, 125, 125], "highest_longitudinal_frequency_at_gamma_cm-1": 169, "frequencies_at_zone_boundary_cm-1": {"X": [41, 41, 72, 129, 129, 136], "L": [77, 77, 96, 106, 106, 150]}, "dispersion_cm-1": {"(ζ, 0, 0)": {"ζ = 0": [0, 0, 0, 125, 125, 169], "ζ = 1/4*": [16, 16, 49, 126, 126, 161], "ζ = 1/2": [30, 30, 86, 127, 127, 138], "ζ = 3/4*": [38, 38, 86, 129, 129, 131], "ζ = 1": [41, 41, 72, 129, 129, 136]}, "(ζ, ζ, 0)": {"ζ = 0": [0, 0, 0, 125, 125, 169], "ζ = 1/4": [24, 46, 55, 118, 126, 161], "ζ = 1/2": [48, 76, 90, 106, 130, 139], "ζ = 3/4": [58, 66, 72, 121, 131, 134], "ζ = 1": [41, 41, 72, 129, 129, 136]}, "(ζ, ζ, ζ)": {"ζ = 0": [0, 0, 0, 125, 125, 169], "ζ = 1/8*": [25, 25, 32, 123, 123, 167], "ζ = 1/4*": [49, 49, 62, 118, 118, 161], "ζ = 3/8*": [68, 68, 86, 111, 111, 154], "ζ = 1/2": [77, 77, 96, 106, 106, 150]}}, "density_of_states": {"bin_width_cm-1": 10, "percent_of_modes": [0, 0, 1, 3, 6, 8, 10, 11, 9, 1, 3, 11, 17, 11, 5, 2, 1]}, "mean_frequency_cm-1": 96, "mean_frequency_by_element_cm-1": {"K": 115, "Br": 78}, "debye_temperature_of_the_mean_frequency_K": 184, "widest_gap_cm-1": 10, "branch_groups": [{"branches": 3, "range_cm-1": [0, 96], "kinetic_energy_percent": {"Br": 81, "K": 19}}, {"branches": 3, "range_cm-1": [106, 169], "kinetic_energy_percent": {"K": 81, "Br": 19}}], "zero_point_energy_meV_per_atom": 17.9, "vibrational_free_energy_meV_per_atom": {"50 K": 16, "100 K": 8, "200 K": -22, "298 K": -65, "600 K": -240, "1000 K": -533}, "vibrational_entropy_J_per_K_mol_atoms": {"50 K": 8.7, "100 K": 21.1, "200 K": 36.8, "298 K": 46.5, "600 K": 63.7, "1000 K": 76.4}, "isochoric_heat_capacity_J_per_K_mol_atoms": {"50 K": 13.9, "100 K": 21.0, "200 K": 23.9, "298 K": 24.4, "600 K": 24.8, "1000 K": 24.9}, "isochoric_specific_heat_at_298_K_J_per_g_K": 0.411, "mean_on_site_force_constant_N_per_m": {"K": 32, "Br": 32}, "rms_displacement_along_one_axis_at_298_K_Å": {"K": 0.163, "Br": 0.161}, "rms_displacement_along_one_axis_at_0_K_Å": {"K": 0.066, "Br": 0.057}}, "measured": ["The measured heat capacity is 26.15 J/(K·mol of atoms), at 300 K (quoted by Nath et al., arXiv:1603.06924, 2016).", "The measured standard entropy is 47.95 J/(K·mol of atoms), at 298 K (quoted by the CRC Handbook of Chemistry and Physics, 2000).", "The measured highest infrared-active phonon that isn't an LO mode is 115 cm⁻¹, at room temperature, by far-infrared transmission, on a film (Fuller, thesis, 1965).", "A measured heat capacity is at constant pressure, and so tends to lie above one at constant volume. It also includes any share of the spins and of the conduction electrons.", "A measured entropy includes any share of the spins and of the conduction electrons, and what expansion adds, which a value at a fixed volume leaves out.", "A measured frequency includes anharmonicity, which a harmonic one leaves out, and a mode that the measurement doesn't see can lie higher.", "Measured: Debye temperature 180 K (calorimetric, fit at T near theta/2).", "Measured: Debye temperature 177 K (rock salt).", "Measured: heat capacity 54 J/(mol K), or 27 J/(K·mol of atoms) (298 K).", "Measured: heat capacity 26.8 J/(K·mol of atoms) (298 K).", "Measured: heat capacity 52.31 J/(mol K), or 26.16 J/(K·mol of atoms) (B1, 298.15 K).", "Measured: standard entropy 95.9 J/(mol K) (cubic, 298 K).", "Measured: standard entropy 23.05 cal/(mol K) (298.16 K).", "Measured: zone-centre LO phonon 165 cm⁻¹ (infrared reflectivity oscillator fit).", "Measured: zone-centre LO phonon 168 cm⁻¹ (Raman scattering).", "Measured: zone-centre LO phonon 168 cm⁻¹ (low-temperature value where available)."], "structure": {"cell": {"a": 6.54}, "sites": [["K", "4a", 0, 0, 0], ["Br", "4b", 0.5, 0.5, 0.5]], "relaxed_in": "r²SCAN+rVV10", "starting_structure": "a measured one from the Crystallography Open Database"}, "ground_state": {"method": "r²SCAN+rVV10", "program": "dft", "energy_above_hull_meV_per_atom": 0, "magnetic_order": "none"}, "notes_on_the_results": {"notes": ["The zone's boundary is listed only where a wave doubles the cell. The softest mode there has 71% of its kinetic energy on Br and 29% on K, and moves the atoms mostly across the wavevector.", "The remaining notes are on the crystal's structure and ground state.", "Learned potentials relaxed some other structures of this formula and put them higher, and DFT didn't calculate them, so one may still be lower."]}, "run_times": {"this_property": ["r²SCAN+rVV10 single point, 17 runs: from 5 s (2 atoms, 128 k-points) to 20 s (16 atoms, 16 k-points) on 4 vCPUs (AMD EPYC), summing to 3.8 min.", "r²SCAN DFPT permittivity and Born charges with their ground state (2 atoms, 5×5×5 k-mesh, further k-points of its own for the field's response): 7 s on 4 vCPUs (AMD EPYC).", "phonopy, phonon spectrum and thermal properties from given force constants (2 atoms): 2 s on 4 vCPUs (Intel Xeon).", "phonopy, phonon density of states from given force constants (2 atoms): 4 s on 4 vCPUs (Intel Xeon).", "phonopy, phonon dispersion from given force constants (2 atoms): 4 s on 4 vCPUs (Intel Xeon).", "Together these used 16 vCPU-minutes."]}}